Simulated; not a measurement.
{"formula": "Rh6PtSn", "space_group": "C2/m", "property": "Bader charges", "method": {"name": "r²SCAN, with Bader's analysis of the density", "program": "our DFT code", "known_error": "In our tests on over 100 crystals, our DFT code's and VASP's mean charges of an element differed by 0.01 e in the median, and by about 0.3 e at most, in perchlorates, where our DFT code's match a calculation with all the electrons."}, "notes": ["Sites are numbered by element in the order of the structure's list, and are given only where an element's atoms differ by 0.05 e or more.", "A Bader charge is not an oxidation state: in a salt it's usually smaller, and in an alloy it also counts how the atoms share the space.", "Our own script averages the atoms' charges, and gives any maximum of the density on a bond between two like atoms of a non-metal or metalloid to those atoms.", "Electrons between the atoms, as in an electride, count as an atom's unless the density has a maximum there.", "The values leave out spin–orbit coupling."], "caution": "The crystal's structure or ground state is in some doubt; see the notes after the results.", "values": {"mean_charges_e": {"Rh": -0.09, "Pt": -0.32, "Sn": 0.88}, "charges_of_unlike_sites_e": {"Rh1": -0.2, "Rh2": -0.02, "Rh3": -0.06}, "mean_basin_volumes_Å3": {"Rh": 14.5, "Pt": 16.0, "Sn": 14.0}}, "structure": {"cell": {"a": 8.63, "b": 3.9, "c": 7.781, "beta": 116.84}, "sites": [["Rh", "4i", 0.2483, 0, 0.3719], ["Rh", "4i", 0.25, 0, 0.8759], ["Rh", "4i", 0.5, 0, 0.2442], ["Pt", "2a", 0, 0, 0], ["Sn", "2c", 0, 0, 0.5]], "relaxed_in": "r²SCAN", "starting_structure": "a calculated one from the Alexandria database"}, "ground_state": {"method": "r²SCAN", "program": "our DFT code", "energy_above_hull_meV_per_atom": 40, "magnetic_order": "ferromagnetic", "kind_of_order_is_decided_in_this_method": false}, "notes_on_the_results": {"notes": ["The remaining notes are on the crystal's structure and ground state.", "The magnetic order is undecided, since the lowest states are too close to rank with confidence. DFT often gives a metal weak moments that the real one lacks, so this one's may not be real.", "Spin–orbit coupling takes the ground state's largest spin moment from 0.28 to 0.15 μB."]}, "run_times": {"this_property": ["Our DFT code, r²SCAN single point with Bader charges (8 atoms, 810 k-points, spin-polarised): 63 s on 16 vCPUs (AMD EPYC)."]}}